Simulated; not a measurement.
{"formula": "Y3GeSe2", "space_group": "P-3m1", "property": "orbital make-up of the electronic states", "method": {"name": "r²SCAN, with Löwdin's projections of the states", "program": "our DFT code", "known_error": "In our tests on 61 crystals, our DFT code and VASP agreed within 0.05 eV on a centre and 1 point on a share nine times in ten, but another choice of orbitals often changes a share by 10 to 60% of itself, and typically moves a centre by 0.1 eV, or by 0.3 for an early metal's d and 0.7 for a metal's p."}, "notes": ["Our DFT code projects the states on free atoms' orbitals, made orthogonal by Löwdin's method, and our own script averages over energy, so counts and shares are approximate.", "A shell's centre is the mean energy of the middle 80% of its filled states, over all its element's atoms, and its marks are the means around their 10% and 90% points. Its count includes its share of the bonds, so a formally empty shell has one too.", "Energies are from the Fermi level, and states are counted down to −17 eV. A shell may have gaps between its marks, so its centre is a mean and needn't be a level. Weight in a distant band can pull a mark far out, and the centre too.", "Densities of states are of both spins, and are converged to about 5%, except beside narrow peaks and in dips. Those at the Fermi level are averaged over about 0.1 eV, so beside a steep edge they take in its tail.", "The rest of the states lies in shells that aren't named, such as most elements' outer s, or in no orbital, as between the atoms. Most metals' empty p shells aren't projected on, so their neighbours' counts and shares take in part of that weight.", "The d shell of Y is wide enough to take in part of the neighbours' states, so its weight in the filled states and at the Fermi level can be too high.", "These states are calculated without spin–orbit coupling, which would split Se 4p."], "structure": {"cell": {"a": 4.121, "c": 10.105}, "sites": [["Y", "1a", 0, 0, 0], ["Y", "2d", "1/3", "2/3", 0.3458], ["Ge", "1b", 0, 0, 0.5], ["Se", "2d", "1/3", "2/3", 0.8366]], "relaxed_in": "r²SCAN", "starting_structure": "a guess, made by putting other elements into another crystal's structure, and relaxing or resizing it with learned potentials"}, "values": {"filled_shells": {"Y 4d": {"electrons_per_atom": 2.0, "centre_eV": null, "lower_mark_eV": null, "upper_mark_eV": -0.6}, "Ge 4s": {"electrons_per_atom": 1.3, "centre_eV": -8.22, "lower_mark_eV": -8.7, "upper_mark_eV": -7.3}, "Ge 4p": {"electrons_per_atom": 3.3, "centre_eV": -1.8, "lower_mark_eV": -3.0, "upper_mark_eV": -0.9}, "Se 4p": {"electrons_per_atom": 4.7, "centre_eV": -4.92, "lower_mark_eV": -5.9, "upper_mark_eV": -4.0}}, "states_at_the_fermi_level_per_eV_per_atom": 0.28, "mean_states_per_eV_per_atom_in_ranges_from_the_fermi_level": {"−1.5 to 0 eV": 0.31, "−0.3 to 0 eV": 0.25, "0 to 0.3 eV": 0.35, "0 to 1.5 eV": 0.53}, "shares_at_the_fermi_level_percent": {"Y 4d": 79, "Se 4p": 8, "Ge 4p": 8, "the rest": 6}, "states_at_the_fermi_level_per_eV_per_atom_of_its_element": {"Y 4d": 0.44, "Ge 4s": 0.003, "Ge 4p": 0.13, "Se 4p": 0.064}}, "ground_state": {"method": "r²SCAN", "program": "our DFT code", "energy_above_hull_meV_per_atom": 54, "magnetic_order": "none"}, "notes_on_the_results": {"notes": ["Part of Y 4d lies far down, among the s bands, which pull its lower mark down to −9.3 eV, and can pull its centre too, which comes out at −3.31 eV, so neither is given as a value.", "Within 1.5 eV of the Fermi level the density of states, per eV and atom and averaged over about 0.1 eV, is highest (0.83) at the upper end of that range. Within 1.5 eV of the Fermi level it is lowest (0.16) at −0.55 eV.", "The remaining notes are on the crystal's structure and ground state.", "The crystal lies 54 meV per atom above another structure of this formula, one from OQMD in space group Immm."]}, "run_times": {"this_property": ["Our DFT code, r²SCAN single point with density of states (6 atoms, 400 k-points, 2,268-point k-mesh for the density of states): 8 s on 16 vCPUs (AMD EPYC)."]}}